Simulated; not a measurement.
{"material": "amorphous Si₅₄Al₂₃La₁₈B₅ oxide", "nominal_atomic_percent": {"Al": 8.3, "B": 1.81, "La": 6.5, "O": 63.9, "Si": 19.49}, "how_its_cells_were_made": "The learned potential PET-MAD-S 1.6 cooled 6 melts of about 98 atoms (starting temperature 4100 to 4500 K) at 110 to 120 K/ps, with its pressure corrected to DFT's, to 45% of their starting temperature, and then to 300 K in a few ps. VASP, in r²SCAN+rVV10 without spin, then relaxed each glass's atoms and volume at 0 K. Springs kept the hot anions from pairing. So fast a quench leaves more disorder than a real glass has, and the composition may really crystallise or unmix.", "cell": "Number 1 of 6. One cell's values scatter about the glass's.", "atoms_in_the_cell": {"Al": 8, "B": 2, "La": 6, "O": 62, "Si": 19}, "structure": {"method": "A learned potential's quench, last relaxed in r²SCAN+rVV10 by our DFT code.", "cubic_cell_side_angstrom": 10.862, "positions_angstrom": {"Al": [[6.84, 2.13, 8.76], [8.09, 8.08, 2.42], [1.15, 10.01, 0.64], [3.12, 5.9, 2.39], [5.4, 3.99, 6.97], [4.32, 10.2, 3.12], [10.84, 9.05, 6.57], [0.11, 6.8, 3.01]], "B": [[2.51, 0.33, 9.64], [2.58, 8.39, 2.4]], "La": [[9.72, 10.15, 3.91], [4.69, 8.53, 10.42], [10.39, 2.47, 0.7], [2.6, 7.47, 5.56], [7.45, 5.57, 9.0], [1.69, 3.33, 7.47]], "O": [[3.4, 10.2, 9.71], [9.44, 1.86, 3.09], [7.11, 6.71, 2.12], [5.26, 10.12, 1.63], [2.87, 5.63, 7.02], [9.12, 7.2, 0.38], [1.2, 3.4, 10.31], [6.92, 10.71, 10.55], [0.84, 9.24, 5.08], [10.39, 10.5, 7.42], [4.78, 8.56, 6.33], [6.69, 9.89, 6.74], [10.48, 2.33, 7.84], [3.9, 3.31, 3.16], [5.21, 5.41, 8.03], [2.56, 4.6, 1.34], [0.22, 8.86, 10.61], [8.7, 6.0, 4.83], [6.11, 4.27, 1.62], [5.53, 1.03, 8.66], [7.87, 9.84, 1.97], [3.46, 8.65, 3.4], [5.1, 4.18, 5.31], [1.82, 7.19, 2.54], [0.68, 1.39, 4.39], [6.15, 6.18, 10.62], [0.85, 7.71, 7.34], [10.21, 3.74, 4.95], [0.92, 5.35, 8.75], [9.88, 8.13, 2.76], [1.76, 2.26, 2.03], [9.76, 7.06, 8.87], [9.43, 0.63, 10.79], [2.7, 1.24, 8.57], [4.29, 2.55, 0.75], [9.24, 4.59, 10.69], [4.2, 0.3, 6.56], [6.72, 2.94, 10.31], [0.44, 6.18, 4.62], [9.35, 8.37, 6.0], [9.3, 1.31, 5.71], [10.17, 5.46, 2.21], [6.33, 8.04, 8.74], [3.05, 0.46, 3.34], [4.16, 2.86, 7.47], [0.68, 6.03, 0.19], [3.28, 5.62, 4.09], [0.63, 10.79, 2.21], [1.49, 0.53, 10.51], [8.73, 9.26, 9.47], [8.29, 0.93, 8.44], [6.96, 3.46, 7.64], [7.08, 7.15, 6.48], [4.53, 6.55, 1.64], [2.54, 9.09, 1.26], [5.47, 10.41, 4.38], [3.58, 7.49, 8.77], [6.61, 1.55, 1.67], [10.2, 5.46, 6.88], [3.16, 5.09, 9.7], [7.67, 8.39, 4.13], [2.42, 3.42, 5.34]], "Si": [[5.94, 2.83, 0.87], [6.71, 10.81, 1.33], [3.15, 3.13, 1.76], [3.67, 4.07, 4.6], [8.39, 10.78, 9.84], [9.69, 1.07, 7.34], [9.97, 5.76, 0.64], [1.59, 0.97, 3.07], [9.76, 8.19, 10.09], [1.63, 4.94, 10.26], [10.1, 5.31, 5.27], [10.08, 2.2, 4.5], [6.0, 5.88, 1.33], [3.7, 5.95, 8.39], [4.19, 1.29, 7.86], [6.24, 8.35, 7.21], [0.09, 6.43, 7.96], [8.19, 7.48, 5.33], [5.27, 10.15, 5.92]]}}, "density": {"method": "The volume that VASP's r²SCAN+rVV10 gave after the learned potential's quench.", "known_error": "It was 4% from the measured density (root mean square) in 45 oxide glasses and dense films.", "g_per_cm3": 3.36}, "thermal_conductivity": {"method": "Calculated by the harmonic theory of Allen and Feldman, in r²SCAN+rVV10 without spin, by our plane-wave PAW DFT code. That relaxed the cell's atoms again at its volume, to 0.003 eV/Å, and found its force constants by perturbation theory, at 500 eV and Γ. They were interpolated to 4×4×4 wavevectors, with the long-ranged forces of the Born charges. A mode's diffusivity sums its couplings to the others by the heat flux, and we gave that sum's delta function a Gaussian's standard deviation of 1.5 meV, which is four spacings of the lower half of the modes. The modes have Bose–Einstein statistics, and the structure is frozen at every temperature. Anharmonicity, the long free paths of sound waves, any electrons' heat and a film's interfaces are left out.", "known_error": "It usually reads low, and it failed its check on films. For about 55 bulk oxide glasses at room temperature, it gave a median 0.8 of the measured value, and 0.65 to 1.1 for eight in ten. About a quarter of those were measured as diffusivities, which we multiplied by our own heat capacities. For 19 oxide and nitride films the median was 0.8 too, but that range was 0.5 to 1.6, and it predicted the changes between one laboratory's films no better than assuming none. In–Zn and In–Ga–Zn oxides read 0.45 to 0.75, and no oxide of Hf or Zr could be checked. Other temperatures are nearly unchecked, and the cold values can be much lower still, as Si₃N₄'s was at 100 K.", "at_300_k_w_per_m_k": 0.783, "along_x_y_and_z_at_300_k_w_per_m_k": [0.654, 0.86, 0.834], "by_temperature_w_per_m_k": {"100 K": 0.395, "150 K": 0.546, "200 K": 0.651, "250 K": 0.726, "300 K": 0.783, "400 K": 0.858, "500 K": 0.905, "600 K": 0.935}}, "dielectric_response": {"method": "Perturbation theory in r²SCAN+rVV10 by our DFT code, on a shifted 2×2×2 mesh, with the ions' part from the harmonic modes at Γ. One soft mode can dominate that part in a cell.", "known_error": "These weren't themselves checked against measurements. In 356 oxide cells both constants were a median 2% above those of a method in VASP, whose static constant erred by about 25% against measured oxides. That one was 1.6 to 1.8 times too high for five of nine films with much La or Zr, and only 0.4 to 0.6 of the four highest measured constants, those of Nb₂O₅, SrTa₂O₆, LaLuO₃ and a bismuth borate.", "electronic_dielectric_constant": 2.72, "static_dielectric_constant": 8.75, "mean_born_charges_e": {"Al": 2.7, "B": 2.17, "La": 3.94, "O": -1.79, "Si": 3.22}}, "run_times": ["r²SCAN+rVV10 relaxation, perturbation theory with a field and Allen–Feldman sums in our DFT code (97 atoms): 412 s on 16 vCPUs (AMD EPYC)."]}